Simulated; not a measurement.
{"formula": "BaPdF4", "space_group": "I4/mcm", "property": "band gap", "method": {"name": "HSE06, without phonons or spin–orbit coupling, but for the values that name the coupling", "program": "dft", "known_error": "We have no test on such crystals, and in our tests on nine compounds of Pd, Pt or Ir without moments, none an oxide, fluoride or chloride, HSE06 missed the measured gap by 0.3 eV on average, either way."}, "notes": ["If this gap lies between the filled and the empty d levels of Pd, excitations within that shell can absorb light far below it.", "Coordinates of k are in the reciprocal axes of the conventional cell."], "values": {"band_gap_eV": 3.78, "gap_type": "indirect, but nearly direct", "valence_top_at": "zone-boundary point k = (0, 0, 1)", "conduction_bottom_at": "zone-boundary point k = (0.5, 0.5, 0)", "least_direct_gap_eV": 3.79, "least_direct_gap_at": "zone-boundary point k = (0.5, 0.5, 0)", "band_gap_with_spin_orbit_eV": 3.73}, "structure": {"cell": {"a": 6.182, "c": 10.875}, "sites": [["Ba", "4a", 0, 0, 0.25], ["Pd", "4d", 0, 0.5, 0], ["F", "16l", 0.1611, 0.6611, 0.128]], "relaxed_in": "r²SCAN", "starting_structure": "a calculated one from the Materials Project"}, "ground_state": {"method": "r²SCAN", "program": "dft", "energy_above_hull_meV_per_atom": 0, "band_gap_eV": 1.89, "magnetic_order": "none"}, "notes_on_the_results": {"notes": ["The gap with spin–orbit coupling is HSE06's, less the 0.05 eV that the coupling takes from the gap in r²SCAN on this structure."]}, "run_times": {"this_property": ["HSE06 single point with band energies (12 atoms, 75 k-points, bands at 3 k-points): 36 s on 16 vCPUs (AMD EPYC).", "r²SCAN+SOC single point with band energies (12 atoms, 75 k-points, with a search for the band edges): 35 s on 16 vCPUs (AMD EPYC).", "Together these used 19 vCPU-minutes.", "Of these, the runs added for a study of the band edges with spin–orbit coupling used 9.3 vCPU-minutes."]}}